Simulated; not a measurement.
{"title": "Oxidant's insertion, on α-cristobalite SiO₂(101) with 4.9 single silanols per nm²: first Zr(NMe₂)₄ binds at O–H and loses NMe₂ as HNMe₂; and in this step O₃ enters a C–H bond of the grafted group's NMe₂", "sort": "oxidant's insertion", "process": "Steps of this sort occur in a co-reactant's half-cycle of atomic layer deposition. These molecules and this surface are one of many combinations that were calculated for comparison, and need not be a working process.", "equation": "O–Zr(NMe₂)₃* + O₃ → O–Zr(NMe₂)₂(NMeCH₂–OOOH)*", "notation": "A star marks what is bound to the surface. The atoms before a grafted atom count the surface's hydrogens that its ligands have taken, and it may be bonded to more. NMe₂ is dimethylamido.", "surface": "α-cristobalite SiO₂(101) with 4.9 single silanols per nm², carrying the product of O–H* + Zr(NMe₂)₄ → O–Zr(NMe₂)₃* + HNMe₂. Its Zr atom is bonded to one O and one OH of the face's own", "molecules": ["Zr(NMe₂)₄, tetrakis(dimethylamido)zirconium (TDMAZ)", "O₃, ozone"], "series": [{"series": "on several surfaces: first Zr(NMe₂)₄ binds at X–H and loses NMe₂ as HNMe₂; and in this step O₃ enters a C–H bond of the grafted group's NMe₂", "what_changes": "the surface", "here": "α-cristobalite SiO₂(101) with 4.9 single silanols per nm²"}, {"series": "on α-cristobalite SiO₂(101) with 4.9 single silanols per nm²: first M(NMe₂)₄ binds at O–H and loses NMe₂ as HNMe₂; and in this step O₃ enters a C–H bond of the grafted group's NMe₂", "what_changes": "the central atom M", "here": "Zr"}, {"series": "on α-cristobalite SiO₂(101) with 4.9 single silanols per nm²: first ZrL₄ binds at O–H and loses L as HL; and in this step O₃ enters a C–H bond of the grafted group's L", "what_changes": "the ligand L", "here": "NMe₂"}, {"series": "on α-cristobalite SiO₂(101) with 4.9 single silanols per nm²: first a precursor of Zr binds at O–H and loses NMe₂ as HNMe₂; and in this step O₃ enters a C–H bond of the grafted group's NMe₂", "what_changes": "the rest of the precursor", "here": "Zr(NMe₂)₄"}], "method": {"slab": "The slab was cut from the bulk crystal, with two sheets of tetrahedra. Its lowest layers are held at the bulk's places, and their cut bonds are capped with H. Its top was annealed with the learned potential PET-MAD-S 1.6, and r²SCAN+rVV10 then chose among several forms. The cell has r²SCAN+rVV10's own lattice constants. For this record DFT relaxed all but the 40 held atoms of the slab's 139 (ZrSi₃₂C₆H₃₃N₃O₆₄), in a periodic cell of 12.86 by 12.86 Å at 99° (1.63 nm²) that is 27.5 Å high.", "dft": "Plane-wave PAW DFT in our DFT code, with a cutoff of 540 eV (around which the plane waves fade out), the Γ point alone, Gaussian smearing of 0.01 eV and a dipole correction. Each gas is one molecule in a box, at the same cutoff. Structures were converged on r²SCAN+rVV10's own forces, to 0.03 eV/Å unless a doubt says otherwise, by our optimiser, in which a learned potential only chooses the next point. Each energy is then a single point with a search for lower electronic states, magnetic ones included. The values in HSE06-D3(BJ), rev-vdW-DF2 and RPBE are such single points on r²SCAN+rVV10's structures, and not those methods' own minima or saddles. RPBE has no dispersion term, so can put a state that dispersion binds, as it does a large adsorbed molecule, far too high.", "search": "Paths were searched with the potential PET-MAD (PET-MAD-S 1.6, learned from r²SCAN without spin), with D3(BJ) added. From 6 choices of reacting atoms it relaxed 224 poses with the bonds half made, tried to climb from 37 of them to saddles, and drove the bonds from 20 other starts, and found 13 paths, repeats included. A second learned potential made 163 further searches for saddles and relaxed 200 poses of the adsorbed gas. The path that is given began as the second potential's proposal. 5 of the lowest paths were then tried in DFT. The record gives one that runs downhill from the gas if there is one, and otherwise the lowest, preferring those without side reactions. Each saddle has a negative curvature in DFT, and was followed down on both sides. A lower path, or another reaction altogether, may exist. Any barrier between the gas and the path's start wasn't searched for in DFT.", "clusters": "A value “on a cluster” is the slab's in HSE06-D3(BJ), plus the named method's less HSE06-D3(BJ)'s on C3H17N3O5SiZr, which is cut from each structure around the reacting atoms, with H on its 7 cut bonds. A gas is its own cluster. Those runs are our DFT code's, all-electron and scalar-relativistic, with the functionals in x2c-TZVPPall with added diffuse functions, and with no counterpoise correction. Whatever the cluster leaves out, such as most of a molecule's binding by dispersion, stays the hybrid's.", "zero_point_terms": "They are harmonic, from the vibrations of 8 atoms at and around the reacting bonds, with all the others held. Each is for r²SCAN+rVV10's own states, and needn't suit a method whose value is between others."}, "known_errors": ["This sort of step hasn't been checked against measurements. Where 17 of our saddles' energies from the gas were set against experiments, mostly for small molecules on silicon and metals, r²SCAN+rVV10 was off by 0.38 eV on average (70% of their mean size), and too low in 16. On the same structures the error was 0.30 eV (55%) in rev-vdW-DF2, 0.28 eV (51%) in RPBE.", "In 97 random steps of this kind, searched with one potential, a second search with twice the tries found a path more than 0.1 eV lower, or one with no barrier, in 16, where barriers averaged 0.9 eV. Three slower ones hadn't ended, and neither search can find a mechanism that wasn't among its routes.", "On our structures, mostly of non-metals, VASP's single points repeated 133 of r²SCAN+rVV10's barriers to 0.008 eV on average (1% of their mean size), and 159 reaction energies to 0.012 eV (1%). A finer k-mesh moved such values by under 0.01 eV on average (under 1%), and by 0.17 eV at most.", "Energies are electronic ones, extrapolated to no smearing, with no zero-point, thermal or entropy terms and no spin–orbit coupling. They hold for this slab and coverage, and the slab's size wasn't varied for this case."], "doubts": ["Ozone is partly a diradical, which one determinant describes poorly, so its barriers are less sure than the others'.", "Some of these results are doubtful; see the notes after them."], "reacting_bonds": {"site_and_mechanism": "at a CH₃ bonded to one N", "bonds_to_form": ["C133–O140", "H139–O142"], "bonds_to_break": ["C133–H139"]}, "outcome": "Two saddles were found on the path.", "values": [{"quantity": "barrier", "definition": "The energy of saddle 1 less that of the adsorbed complex. It's the path's largest rise from a minimum to a later saddle. The path itself starts 1.09 eV above the latter, and no barrier between those two was calculated.", "eV": {"r²SCAN+rVV10": 1.24, "HSE06-D3(BJ)": 1.11, "rev-vdW-DF2": 0.94, "RPBE": 0.74, "ωB97M-V on a cluster": null}, "agreement": "The slab's 3 methods with dispersion span 0.30 eV, or 24% of r²SCAN+rVV10's value.", "zero_point_term_to_add_eV": {"r²SCAN+rVV10": -0.15}}, {"quantity": "saddle's energy from the gas"}, {"quantity": "reverse barrier", "definition": "The energy of saddle 1 less that of the path's end. It's the largest such rise on the way back from the path's end.", "eV": {"r²SCAN+rVV10": 1.78, "HSE06-D3(BJ)": 2.02, "rev-vdW-DF2": 1.6, "RPBE": 1.39, "ωB97M-V on a cluster": null}, "agreement": "The slab's 3 methods with dispersion span 0.42 eV, or 24% of r²SCAN+rVV10's value.", "zero_point_term_to_add_eV": {"r²SCAN+rVV10": -0.24}}, {"quantity": "adsorption energy, with the surface already a radical", "definition": "The energy of the adsorbed complex less that of the reactants apart. In that state the surface already has unpaired spins, so the gas isn't merely adsorbed. Only places near the reacting sites were searched.", "eV": {"r²SCAN+rVV10": -2.08, "HSE06-D3(BJ)": -1.65, "rev-vdW-DF2": -1.64, "RPBE": -0.88, "ωB97M-V on a cluster": null}, "agreement": "The slab's 3 methods with dispersion agree on the sign, and span 0.44 eV, or 21% of r²SCAN+rVV10's value. RPBE, without dispersion, has the same sign as r²SCAN+rVV10.", "zero_point_term_to_add_eV": {"r²SCAN+rVV10": 0.06}}, {"quantity": "reaction energy", "definition": "The energy of the path's end less that of the reactants apart. It's negative where the step releases energy. The product is the minimum in which this path ends, and may not be the lowest.", "eV": {"r²SCAN+rVV10": -2.61, "HSE06-D3(BJ)": -2.56, "rev-vdW-DF2": -2.31, "RPBE": -1.53, "ωB97M-V on a cluster": null}, "agreement": "The slab's 3 methods with dispersion agree on the sign, and span 0.30 eV, or 11% of r²SCAN+rVV10's value. RPBE, without dispersion, has the same sign as r²SCAN+rVV10.", "zero_point_term_to_add_eV": {"r²SCAN+rVV10": 0.14}}, {"quantity": "reaction energy to the lowest product found", "definition": "The same equation's energy, to the lowest product of a separate search over sites and conformers, which a learned potential proposed and DFT relaxed. No path to that product was calculated. This case's series take this value. Its route or site, before it relaxed: at a CH₃ bonded to one N. In it C113 is bonded to H116, H117, N114 and O140; H118 is bonded to O142; O140 is bonded to O141 and C113; O142 is bonded to H118 and O141.", "eV": {"r²SCAN+rVV10": -2.82, "HSE06-D3(BJ)": -2.79, "rev-vdW-DF2": -2.53, "RPBE": -1.81}, "agreement": "The slab's 3 methods with dispersion agree on the sign, and span 0.29 eV, or 10% of r²SCAN+rVV10's value. RPBE, without dispersion, has the same sign as r²SCAN+rVV10."}], "rate_constants": {"about": "log₁₀ of rates in s⁻¹ over one saddle at one site, by harmonic transition-state theory. Each takes its method's energies, and r²SCAN+rVV10's quantum vibrations of the atoms that the zero-point terms cover, with those under 50 cm⁻¹ raised to that. The spread is that of the methods with dispersion. It isn't the whole error, since tunnelling, other paths, anharmonic motion and the other atoms' entropy are left out. None is given where a barrier is too low for the theory, or from a molecule that the method binds by under 3kT. They haven't been checked against measurements, and aren't rates of growth or etching.", "tables": [{"of": "From the adsorbed complex over saddle 1. The molecule can desorb instead, so this doesn't rank gases by how readily they react.", "rates": [{"celsius": 100, "log10_per_second": {"r²SCAN+rVV10": -1.7, "HSE06-D3(BJ)": 0.0, "rev-vdW-DF2": 2.4, "RPBE": 5.0}, "spread_in_decades": 4.1}, {"celsius": 200, "log10_per_second": {"r²SCAN+rVV10": 1.5, "HSE06-D3(BJ)": 2.8, "rev-vdW-DF2": 4.7, "RPBE": 6.8}, "spread_in_decades": 3.2}, {"celsius": 300, "log10_per_second": {"r²SCAN+rVV10": 3.5, "HSE06-D3(BJ)": 4.6, "rev-vdW-DF2": 6.2, "RPBE": 7.9}, "spread_in_decades": 2.7}, {"celsius": 400, "log10_per_second": {"r²SCAN+rVV10": 5.0, "HSE06-D3(BJ)": 5.9, "rev-vdW-DF2": 7.3, "RPBE": 8.7}, "spread_in_decades": 2.3}]}, {"of": "Backwards from the path's end over saddle 1.", "rates": [{"celsius": 100, "log10_per_second": {"r²SCAN+rVV10": -7.4, "HSE06-D3(BJ)": -10.7, "rev-vdW-DF2": -5.0, "RPBE": -2.1}, "spread_in_decades": 5.7}, {"celsius": 200, "log10_per_second": {"r²SCAN+rVV10": -2.8, "HSE06-D3(BJ)": -5.4, "rev-vdW-DF2": -1.0, "RPBE": 1.3}, "spread_in_decades": 4.4}, {"celsius": 300, "log10_per_second": {"r²SCAN+rVV10": 0.2, "HSE06-D3(BJ)": -2.0, "rev-vdW-DF2": 1.7, "RPBE": 3.6}, "spread_in_decades": 3.7}, {"celsius": 400, "log10_per_second": {"r²SCAN+rVV10": 2.3, "HSE06-D3(BJ)": 0.4, "rev-vdW-DF2": 3.6, "RPBE": 5.2}, "spread_in_decades": 3.2}]}]}, "notes": ["rev-vdW-DF2's values are less sure, since the program warned of the adsorbed complex (changed order).", "RPBE's values are less sure, since the program warned of the adsorbed complex (changed order).", "ωB97M-V on a cluster gave no energy for the arriving gas, saddle 1 and the adsorbed complex. A closed shell or a doublet on the cluster can't stand for the slab's spin."], "states": {"about": "All of these are r²SCAN+rVV10's, unless a key names another method. An atom's number is its place in the cell, and a bonded neighbour is any atom within about 1.3 times the sum of the covalent radii, which at a saddle can be a mere contact. Energies count from the surface before the step, with any arriving gas far away. An imaginary wavenumber is from DFT's curvature along a direction that the optimiser's model gave, so its size is a lower limit. Stiff vibrations are the harmonic ones above 1300 cm⁻¹, of the atoms around the reacting bonds alone. Atoms' moments are Hirshfeld's. A slab's gap and edges are those of the whole thin slab at its k-points, surface states and underside included, so they aren't the material's own. Where a molecule has no bound empty level, its LUMO is a state of its box. The dipole is the whole cell's, and is positive where its positive end is on top.", "in_order": [{"state": "the surface before the step", "is": "a minimum", "lengths_Å": {"C133–H139": 1.1}, "stiff_vibrations_per_cm": [1435, 1477, 1495, 2936, 2970, 3086], "bonded_neighbours_Å": {"C133": "H137 1.09, H139 1.10, H138 1.10, N132 1.44", "H139": "C133 1.10"}, "bader_charges_e": {"C133": 0.4, "H139": -0.02}, "gap_eV": {"r²SCAN+rVV10": 3.81, "HSE06-D3(BJ)": 4.58}, "band_edges_from_the_vacuum_eV": {"r²SCAN+rVV10": {"highest_filled": -4.99, "lowest_empty": -1.18}, "HSE06-D3(BJ)": {"highest_filled": -5.61, "lowest_empty": -1.03}}, "dipole_e_Å": 0.34}, {"state": "the arriving gas", "is": "a molecule of O₃", "bonded_neighbours_Å": {"O140": "O141 1.27", "O142": "O141 1.27"}, "bader_charges_e": {"O140": -0.1, "O142": -0.1}, "moments_muB": {"molecule": 0.0, "O140": 0.34, "O142": -0.34}, "homo_lumo_gap_eV": {"r²SCAN+rVV10": 2.37, "HSE06-D3(BJ)": 4.42}}, {"state": "the adsorbed complex", "is": "a minimum off the path, the lowest that was found with the gas whole, which may lie at another site", "energy_eV": -2.08, "lengths_Å": {"O142–Zr112": 2.2, "O140–Zr112": 2.26}, "stiff_vibrations_per_cm": [1449, 1456, 1506, 2944, 3004, 3023], "bonded_neighbours_Å": {"Zr112": "O98 2.00, O142 2.20, O140 2.26, N132 2.03, N123 2.17, N114 2.37, C133 2.88", "O140": "O141 1.34, Zr112 2.26", "O142": "O141 1.39, Zr112 2.20"}, "bader_charges_e": {"Zr112": 2.52, "O140": -0.42, "O142": -0.54, "sum over the atoms from the gas": -0.89}, "moments_muB": {"cell": 2.0, "N114": 0.68, "O141": 0.33, "O140": 0.31, "N123": 0.16}, "gap_eV": {"r²SCAN+rVV10": 0.83, "HSE06-D3(BJ)": 1.58}, "dipole_e_Å": 0.41, "other_bonds_since_the_reactants": "Zr112–O140 and Zr112–O142 formed, and O104–Zr112 parted"}, {"state": "the path's start", "is": "a minimum", "energy_eV": -0.99, "lengths_Å": {"C133–O140": 3.63, "H139–O142": 2.32, "C133–H139": 1.11}}, {"state": "saddle 1", "is": "a saddle", "energy_eV": -0.84, "lengths_Å": {"C133–O140": 3.71, "H139–O142": 1.33, "C133–H139": 1.29}, "angles_deg": {"H139–C133–O140": 33, "C133–H139–O142": 172}, "imaginary_wavenumber_per_cm": 825, "stiff_vibrations_per_cm": [1321, 1450, 1485, 2976, 3125], "bonded_neighbours_Å": {"C133": "H137 1.09, H138 1.10, H139 1.29, N132 1.37", "H139": "C133 1.29", "O140": "O141 1.32", "O142": "O141 1.37"}, "bader_charges_e": {"C133": 0.37, "H139": 0.33, "O140": -0.35, "O142": -0.42, "sum over the atoms from the gas": -0.73}, "moments_muB": {"cell": 0.0, "O140": 0.35, "N132": -0.33, "O141": 0.28, "C133": -0.11}, "gap_eV": {"r²SCAN+rVV10": 1.37, "HSE06-D3(BJ)": 2.3}, "dipole_e_Å": 0.55}, {"state": "intermediate 1", "is": "a minimum", "energy_eV": -2.07, "lengths_Å": {"C133–O140": 3.17, "H139–O142": 0.97, "C133–H139": 3.71}, "other_bonds_since_the_reactants": "O141–O142 parted"}, {"state": "saddle 2", "is": "a saddle", "energy_eV": -1.95, "lengths_Å": {"C133–O140": 2.85, "H139–O142": 0.97, "C133–H139": 4.03}, "angles_deg": {"H139–C133–O140": 36, "C133–H139–O142": 53}, "imaginary_wavenumber_per_cm": 61, "stiff_vibrations_per_cm": [1476, 1667, 3084, 3220, 3760], "bonded_neighbours_Å": {"C133": "H137 1.08, H138 1.09, N132 1.27", "H139": "O142 0.97", "O140": "O141 1.31", "O142": "H139 0.97"}, "bader_charges_e": {"C133": 0.78, "H139": 0.55, "O140": -0.43, "O142": -0.81, "sum over the atoms from the gas": -1.34}, "gap_eV": {"r²SCAN+rVV10": 1.63, "HSE06-D3(BJ)": 3.05}, "dipole_e_Å": 0.78, "other_bonds_since_the_reactants": "O141–O142 parted"}, {"state": "the path's end", "is": "a minimum", "energy_eV": -2.61, "lengths_Å": {"C133–O140": 1.48, "H139–O142": 0.98, "C133–H139": 3.67}, "stiff_vibrations_per_cm": [1354, 1435, 1456, 2996, 3079, 3513], "bonded_neighbours_Å": {"C133": "H137 1.09, H138 1.10, N132 1.41, O140 1.48", "H139": "O142 0.98", "O140": "O141 1.42, C133 1.48", "O142": "H139 0.98, O141 1.46"}, "bader_charges_e": {"C133": 0.82, "H139": 0.61, "O140": -0.51, "O142": -0.63, "sum over the atoms from the gas": -1.19}, "gap_eV": {"r²SCAN+rVV10": 3.98, "HSE06-D3(BJ)": 4.97}, "dipole_e_Å": 0.53}]}, "structures": {"about": "Positions in Å of the reacting groups and the atoms that hold them, with the vacuum along +z. The slab is periodic in its plane, so two bonded atoms may be printed a cell apart. The minima and saddles are r²SCAN+rVV10's.", "the path's start": "N132 0.50 11.43 16.29; C133 0.12 10.49 17.30; H137 0.99 10.12 17.85; H138 -0.62 10.92 17.98; H139 -0.39 9.63 16.82; O140 -0.64 7.16 16.07; O141 -1.73 7.59 15.43; O142 -2.33 8.65 15.99", "saddle 1": "N132 0.40 11.50 16.32; C133 -0.10 10.57 17.20; H137 0.65 9.97 17.71; H138 -0.90 10.93 17.86; H139 -0.84 9.73 16.56; O140 -0.56 7.04 16.14; O141 -1.03 7.96 15.32; O142 -1.73 8.94 15.97", "saddle 2": "N132 0.48 11.16 16.25; C133 0.15 10.14 16.94; H137 0.92 9.48 17.32; H138 -0.90 9.90 17.14; H139 -2.73 7.37 16.40; O140 -0.42 7.61 15.75; O141 -1.39 8.26 15.15; O142 -2.78 8.31 16.17", "the path's end": "N132 0.56 11.04 16.36; C133 0.22 9.77 16.86; H137 0.97 9.41 17.57; H138 -0.78 9.72 17.29; H139 -1.46 6.92 15.27; O140 0.30 8.69 15.85; O141 -0.86 8.70 15.03; O142 -1.82 7.77 15.60"}, "notes_on_the_results": {"doubts": ["The prepared surface is metastable. In r²SCAN+rVV10 the step before also gave a product 0.29 eV lower, in which a further proton or ligand had moved.", "The path's start lies 1.09 eV above the adsorbed complex. No path up to it was converged, so a higher saddle may lie there. Or a much easier way may start from that complex.", "In the adsorbed complex the surface's own atoms have moments of 1.2 μB in all, where they had almost none. So an electron has already passed, or a bond has opened, and any value that counts from that state isn't from the unreacted gas.", "By intermediate 1, O141–O142 parted too. The equation doesn't show that, and the energies include it.", "The total spin changes between the reactants apart and the adsorbed complex. The crossing between the spin states wasn't calculated, and may lie higher or slow the step.", "The program warned of the electronic state or energy of the adsorbed complex (changed order)."]}, "run_times": ["search for the lowest product with the learned potential PET-MAD and D3(BJ), 2 runs (142 to 149 atoms): 1,215 to 1,408 s each on 16 vCPUs (AMD EPYC).", "first guesses at the step's saddles with the learned potential PET-MAD and D3(BJ), 2 runs (142 to 149 atoms): 512 to 627 s each on 16 vCPUs (AMD EPYC).", "relaxations with a learned potential, and not DFT, 3 runs (139 to 142 atoms): 30 to 58 s each on one shared H100.", "checks of the proposed structures with the learned potential PET-MAD and D3(BJ), 3 runs (142 to 149 atoms): 32 to 474 s each on 8 vCPUs (AMD EPYC, Intel Xeon).", "r²SCAN+rVV10 relaxation in our DFT code, with the learned potential PET-MAD choosing the steps, 14 runs (112 to 142 atoms): 32 to 1,260 s each on 16 vCPUs (AMD EPYC, AMD EPYC 9755, Intel Xeon).", "r²SCAN+rVV10 single point in our DFT code, with a search for lower electronic states, 19 runs (112 to 142 atoms): 43 to 486 s each on 16 vCPUs (AMD EPYC, AMD EPYC 9755, Intel Xeon).", "r²SCAN+rVV10 relaxation of a molecule in our DFT code, with the learned potential PET-MAD choosing the steps (37 atoms): 56 s on 16 vCPUs (AMD EPYC).", "r²SCAN+rVV10 single point of a molecule in our DFT code, with a search for lower electronic states (37 atoms): 48 s on 16 vCPUs (AMD EPYC).", "search for the step's paths with the learned potential PET-MAD and D3(BJ) (142 atoms): 9,184 s on 16 vCPUs (Intel Xeon).", "searches for saddles and their ends with a learned potential, and not DFT, 3 runs (142 atoms): 43 to 831 s each on one shared H100.", "turning groups about their bonds, with no energies: 3 s on 4 vCPUs (AMD EPYC).", "r²SCAN+rVV10 relaxation of a molecule in our DFT code, with the learned potential PET-MAD choosing the steps, 2 runs (3 atoms): 18 to 55 s each on 8 vCPUs (AMD EPYC).", "r²SCAN+rVV10 single point of a molecule in our DFT code, with a search for lower electronic states, 2 runs (3 atoms): 31 to 55 s each on 8 vCPUs (AMD EPYC).", "r²SCAN+rVV10 search for saddles and their ends in our DFT code, with the learned potential PET-MAD choosing the steps (142 atoms): 25,535 s on 16 vCPUs (Intel Xeon).", "rev-vdW-DF2 single point in our DFT code, with a search for lower electronic states, 2 runs (139 to 142 atoms): 42 to 230 s each on 16 vCPUs (AMD EPYC, Intel Xeon).", "RPBE single point in our DFT code, with a search for lower electronic states, 2 runs (139 to 142 atoms): 24 to 38 s each on 16 vCPUs (AMD EPYC).", "HSE06-D3(BJ) single point in our DFT code, with a search for lower electronic states (142 atoms): 14 s on one H100.", "ωB97M-V single point in our DFT code, with a search for lower electronic states (142 atoms): 29 s on one H100.", "rev-vdW-DF2 single point of a molecule in our DFT code, with a search for lower electronic states (3 atoms): 19 s on 8 vCPUs (AMD EPYC).", "RPBE single point of a molecule in our DFT code, with a search for lower electronic states (3 atoms): 10 s on 8 vCPUs (AMD EPYC).", "HSE06-D3(BJ) single point of a molecule in our DFT code, with a search for lower electronic states (3 atoms): 12 s on 8 vCPUs (AMD EPYC).", "HSE06-D3(BJ) single point in our DFT code, with a search for lower electronic states (139 atoms): 14 s on one H200.", "rev-vdW-DF2 single points on 4 structures in our DFT code, with a search for lower electronic states (142 atoms): 542 s on 16 vCPUs (Intel Xeon).", "RPBE single points on 4 structures in our DFT code, with a search for lower electronic states (142 atoms): 654 s on 16 vCPUs (Intel Xeon).", "HSE06-D3(BJ) single points on 4 structures in our DFT code, with a search for lower electronic states (142 atoms): 75 s on one H100.", "r²SCAN+rVV10 force constants by finite differences in our DFT code, 5 runs (139 to 142 atoms): 292 to 4,507 s each on 16 vCPUs (AMD EPYC, AMD EPYC 9755, Intel Xeon, Intel Xeon 6975P-C, Intel Xeon Platinum 8124M).", "r²SCAN+rVV10 force constants by finite differences in our DFT code (3 atoms): 103 s on 8 vCPUs (AMD EPYC).", "single points of a molecule or a capped cluster in HSE06-D3(BJ), ωB97M-V, r²SCAN+rVV10, in a triple-zeta basis, in our DFT code, 3 runs (27 to 30 atoms): 73 to 153 s each on 8 vCPUs (Intel Xeon)."]}